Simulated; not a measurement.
{"property": "formation energy and charge levels of a defect in a 2D semiconductor or insulator", "host": "monolayer h-BN (honeycomb)", "formula": "BN", "defect": "Be on a site of N", "symbol": "Be_N", "series": ["Atoms on a site of N, in monolayer h-BN, with what is put in changing", "Monolayers with Be on the site of an anion, with the host changing"], "method": "Plane-wave PAW DFT in our DFT code, on a free-standing monolayer that repeats only in its plane, with no symmetry and no vibrations. r²SCAN+rVV10 made 60 rough relaxations in a cell of 50 sites at one k-point, from different sites, remade bonds, random moves and net spins, and from the lowest neutral shapes among 120 relaxations in a learned potential. The search had no starts from the learned potential PET-MAD. In 3,051 other cases its starts gave a neutral form over 0.1 eV (4% of a typical gap) below the other first starts' in 1.0%, and such a form of another defect in 2.4%. That test covered only neutral states. r²SCAN+rVV10 relaxed the lowest few at each charge in the main cell of 162 sites at Γ, and HSE06, which has no dispersion here, relaxed the lowest few of those, and each charge's shape at the next. r²SCAN+rVV10 also tried HSE06's lowest. rev-vdW-DF2 relaxed only r²SCAN+rVV10's lowest, or failing that HSE06's. Each of these three functionals has its own lattice, which is held. Forces were brought under 0.025 eV/Å. The charges from −2 to +2 were tried. The screened hybrid is a single point on HSE06's structure. It is r²SCAN with a share of exact exchange that follows the sheet's calculated screening, from 18% at short range to 100% at long range. Spin–orbit coupling is only in the values that name it, which are single points with any moment along the normal. Each listed charge's lowest state in the main cell was tested by our DFT code's search for lower electronic states. A charged cell is corrected to a lone defect by our own form of the dielectric-slab correction (after Komsa and others, Phys. Rev. X 4, 031044), with r²SCAN+rVV10's static polarisabilities and the far atoms' potentials.", "lab_check_and_known_error": "This kind missed its lab check for levels, sites and ionisation energies, and passed it for the type of doping. The levels were measured by tunnelling in Mo and W dichalcogenides on substrates, while these sheets are free, and are themselves uncertain by 0.1 to 0.35 eV. With spin–orbit shifts added, HSE06's one-electron levels missed 21 measured depths by 0.30 eV on average (14% of the gap, against a mark of 10%), mostly by being shallower, and ordered 87% of clearly different pairs rightly. Its charge transition levels missed 12 by 0.29 eV (15%), the screened hybrid's by 0.27 (14%), and both ordered only 55% rightly. HSE06 had the measured type of doping in 24 of 26 cases, and the site, shape or spin in 10 of 14, some of them measured on thicker crystals, and two hosts' ionisation energies missed by 3% on average. Before doubtful measurements were set aside those were 25 of 29, 10 of 15 and, for three hosts, 6%. No formation energy was checked against a measurement. In r²SCAN+rVV10, and mostly in Mo and W dichalcogenides, a cell about twice as large moved formation energies and levels by 0.02 eV on average (under 1% of the mean energy or gap), though a shallow carrier's can move by 0.2. In that functional VASP repeated 49 formation energies to 0.02 eV on average (0.7% of their mean size), and 99 levels to under 0.01 eV (0.3% of the gap). In 59 cases from across this kind, a search with three times the starts found an HSE06 state that was over 0.1 eV lower (4% of a typical gap) at 10 of 195 charges, by up to 0.85 eV, though at none in a Mo or W dichalcogenide.", "definitions": "A defect counts as named while its guests stay near their sites and no other atom leaves its own by most of a bond. Other defects of the same atoms, such as swaps, weren't searched in full. Charge transition levels are thermodynamic, between the lowest shapes and spins found at each charge, and include the weakly screened energy of charging a sheet in vacuum. Of the band gaps, only the screened hybrid's and G₀W₀'s have that energy too, so a level just beyond another method's edge (a negative depth) can be inside a free sheet's gap. The screened hybrid's depths can be a few tenths of an eV too large, as its gap is mostly wider than G₀W₀'s and lacks spin–orbit coupling. A substrate or a dielectric would narrow the gap, and make donors and acceptors shallower. A carrier spreads over the cell if its mean weight on the outer half of the atoms is over 60% of that on all. A charge that is only such a carrier isn't counted, and a method that doesn't hold a charge has no value for its levels. A defect that is positive at mid-gap acts as a donor, and one that is negative as an acceptor, while a neutral one may still be a deep trap. There two charges are given where a level lies within 0.1 eV, and a neutral defect's spread carrier counts as given up. The screening length is 2π times the in-plane polarisability. One-electron levels are Kohn–Sham eigenvalues above that method's valence band, aligned by the far atoms with no charge correction. They're among the ten bands on either side of the last filled one, less those that spread over the cell. Without spin or spin–orbit coupling each holds two electrons. HSE06's solid reservoirs have r²SCAN+rVV10's cells, which are scaled to its own minimum unless they hold layers, chains or molecules. In a limit that is rich in one of the host's elements, the monolayer sets the other's, and no further compound is considered. A method in which the monolayer is unstable against its elements has no such limits. Heights count from the bent sheet, and nearest atoms are in Å from the defect's middle, with z along the normal. Moments are Hirshfeld's. A small v is a vacancy.", "notes": ["The bottom of this sheet's conduction band is a weakly bound state near the vacuum level, so depths from it are less sure.", "In HSE06 and r²SCAN+rVV10 neutral Be_N is metastable, since the same atoms are lower as another defect, which is described at the end. No barrier between them was calculated, and no other neutral value is of that form.", "Be_N(+1) bends or strains the whole cell, so its energy depends on the cell's size.", "Be_N(-1) is counted, in r²SCAN+rVV10 and the runs that start from it, with another shape. There: One Be lies 1.42 Å along the normal from a site of N, with 3 B at 1.81 and 1.94 (×2) Å. Of the host's atoms, these have drawn together: B–B from 2.50 to 1.93 Å. The sheet bends by 0.8 Å across the cell.", "Be_N(-1) bends or strains the whole cell, so its energy depends on the cell's size.", "In r²SCAN+rVV10 the level to the charge +2 lies well inside the valence band, and isn't listed.", "In HSE06 the level to the charge -2 lies well inside the conduction band, and isn't listed."], "host_values": {"lattice_constants_Å": {"HSE06": [2.495], "r²SCAN+rVV10": [2.499], "rev-vdW-DF2": [2.509]}, "bonds_in_HSE06_Å": {"B–N": [1.44]}, "band_gap_eV": {"HSE06": 5.67, "screened hybrid": 7.72, "r²SCAN+rVV10": 5.21, "rev-vdW-DF2": 4.36, "r²SCAN+rVV10 with spin–orbit coupling": 5.21, "G₀W₀ from r²SCAN, on HSE06's structure": 7.34}, "valence_band_from_the_vacuum_eV": {"HSE06": -6.57, "screened hybrid": -7.85, "r²SCAN+rVV10": -6.04, "rev-vdW-DF2": -5.97, "r²SCAN+rVV10 with spin–orbit coupling": -6.04}, "static_screening_length_in_r²SCAN+rVV10_Å": 8.6, "formation_energy_eV_per_formula_unit": {"HSE06": -2.67, "r²SCAN+rVV10": -2.69, "rev-vdW-DF2": -2.55}}, "formation_energy_when_neutral_eV": {"caution": "Some of these results are doubtful; see the notes after them.", "from hcp Be and N₂ gas": {"HSE06": 9.75, "r²SCAN+rVV10": 9.73, "rev-vdW-DF2": 9.3}, "on the two limits": "They are lower bounds, since a guest's own compounds with the host's elements may form first, which can raise them by several eV.", "B-rich, with Be from hcp Be": {"HSE06": 7.08, "r²SCAN+rVV10": 7.04, "rev-vdW-DF2": 6.75}, "N-rich, with Be from hcp Be": {"HSE06": 9.75, "r²SCAN+rVV10": 9.73, "rev-vdW-DF2": 9.3}, "notes_on_the_results": {"caution": ["At the charge 0 the same atoms were 0.9 eV lower as another defect, in HSE06, which isn't counted. The defect bends or strains the whole cell, so its energies depend on the cell's size, and a substrate would change them."]}}, "charge_with_the_Fermi_level_at_mid_gap": {"HSE06": "0", "screened hybrid": "0", "r²SCAN+rVV10": "0", "rev-vdW-DF2": "0"}, "charges_stable_within_the_gap": {"HSE06": [1, 0, -1], "screened hybrid": [1, 0, -1]}, "charge_transition_levels": [{"transition": "(+1/0)", "caution": "Some of these results are doubtful; see the notes after them.", "from_the_vacuum_eV": {"HSE06": -5.07, "screened hybrid": -5.16, "r²SCAN+rVV10": -5.1, "rev-vdW-DF2": -5.17, "r²SCAN+rVV10 with spin–orbit coupling": -5.1}, "above_the_valence_band_eV": {"HSE06": 1.5, "screened hybrid": 2.68, "r²SCAN+rVV10": 0.94, "rev-vdW-DF2": 0.81, "r²SCAN+rVV10 with spin–orbit coupling": 0.94}, "below_the_conduction_band_eV": {"HSE06": 4.17, "screened hybrid": 5.04, "r²SCAN+rVV10": 4.27, "rev-vdW-DF2": 3.56, "r²SCAN+rVV10 with spin–orbit coupling": 4.27}, "notes_on_the_results": {"caution": ["At the charge 0 the same atoms were 0.9 eV lower as another defect, in HSE06, which isn't counted."]}}, {"transition": "(0/-1)", "caution": "Some of these results are doubtful; see the notes after them.", "from_the_vacuum_eV": {"HSE06": -2.26, "screened hybrid": -2.3, "r²SCAN+rVV10": -2.15, "rev-vdW-DF2": -2.53, "r²SCAN+rVV10 with spin–orbit coupling": -2.15}, "above_the_valence_band_eV": {"HSE06": 4.31, "screened hybrid": 5.55, "r²SCAN+rVV10": 3.89, "rev-vdW-DF2": 3.44, "r²SCAN+rVV10 with spin–orbit coupling": 3.89}, "below_the_conduction_band_eV": {"HSE06": 1.36, "screened hybrid": 2.17, "r²SCAN+rVV10": 1.32, "rev-vdW-DF2": 0.92, "r²SCAN+rVV10 with spin–orbit coupling": 1.32}, "notes_on_the_results": {"caution": ["At the charge -1, r²SCAN+rVV10 has another shape or spin than HSE06, and rev-vdW-DF2 starts from that. At the charge 0 the same atoms were 0.9 eV lower as another defect, in HSE06, which isn't counted."]}}], "agreement_of_the_methods": "HSE06, r²SCAN+rVV10 and rev-vdW-DF2 agree on the sign of the formation energy from the elements, and span 0.45 eV, or 5% of the largest. HSE06, screened hybrid, r²SCAN+rVV10 and rev-vdW-DF2 agree on its charge at mid-gap. From the vacuum, the 4 functionals' (+1/0) levels span 0.10 eV, or 2% of HSE06's gap. From the vacuum, the 4 functionals' (0/-1) levels span 0.38 eV, or 7% of HSE06's gap.", "states": [{"charge": 1, "method": "HSE06", "net_spin_μB": 0, "structure": "One Be lies 1.14 Å along the normal and 0.28 Å sideways from a site of N, with 3 B at 1.75, 1.87 and 2.10 Å. The sheet bends by 0.9 Å across the cell.", "Bader_charges_e": ["Be +1.56"], "one_electron_levels_in_the_gap_eV": {"HSE06": ["2.47: empty, 44% on Be, 38% on B, 18% on N", "3.44: empty, 48% on B, 30% on Be, 22% on N", "4.49: empty, 52% on B, 29% on Be, 19% on N", "5.38: empty, 72% on B, 22% on N, 6% on Be", "5.65 (×2): empty, 74% on B, 24% on N"], "r²SCAN+rVV10 with spin–orbit coupling": ["1.74 (×2): empty", "2.39 (×2): empty", "3.82 (×2): empty", "4.67 (×2): empty", "4.89 (×2): empty", "4.94 (×2): empty", "5.02 (×2): empty"]}, "charge_correction_eV": 0.9, "nearest_atoms": ["Be 0.08 -0.12 1.53", "B -1.38 0.73 0.29", "B -0.24 -1.35 0.16", "B 1.40 0.97 1.16", "N 1.07 -1.91 0.41", "N -1.25 2.15 0.41", "N -2.59 0.07 0.02", "N -1.38 -2.07 -0.15", "N 2.51 0.19 0.70", "N 1.27 2.34 0.78", "B 2.42 -1.23 0.50", "B -0.01 2.96 0.56", "B -2.64 -1.36 -0.15"]}, {"charge": 0, "method": "HSE06", "net_spin_μB": 1, "structure": "One Be lies 1.38 Å along the normal from a site of N, with 3 B at 1.79 and 2.01 (×2) Å. Around a taken site of N, B–B has closed from 2.50 to 2.14 Å. The sheet bends by 0.8 Å across the cell.", "largest_moments_μB": ["Be 0.44", "B 0.14", "B 0.14", "B 0.05"], "Bader_charges_e": ["Be +1.21"], "one_electron_levels_in_the_gap_eV": {"HSE06": ["0.87: up, filled, 49% on B, 30% on Be, 21% on N", "2.15: up, filled, 47% on Be, 35% on B, 18% on N", "4.53: up, empty, 42% on B, 37% on Be, 21% on N", "4.80: up, empty, 48% on B, 37% on Be, 15% on N", "1.03: down, filled, 49% on B, 30% on Be, 21% on N", "3.91: down, empty, 53% on B, 29% on Be, 17% on N", "4.97: down, empty, 45% on B, 34% on Be, 21% on N", "5.44: down, empty, 46% on B, 32% on Be, 23% on N"], "r²SCAN+rVV10 with spin–orbit coupling": ["0.92: filled", "1.09: filled", "1.84: filled", "3.26: empty", "3.67: empty", "4.04: empty", "4.15: empty", "4.81: empty"]}, "nearest_atoms": ["Be 0.00 0.00 1.74", "B -0.18 -1.34 0.26", "B -1.25 0.51 0.26", "B 1.44 0.83 1.07", "N -1.17 2.00 0.36", "N 1.15 -2.01 0.36", "N -1.31 -2.16 -0.07", "N -2.52 -0.05 -0.07", "N 1.34 2.20 0.63", "N 2.58 0.06 0.63", "B 0.06 2.82 0.45", "B 2.47 -1.36 0.45", "B -2.56 -1.48 -0.16"], "next_states_found": [{"higher_by_eV": {"HSE06": 0.04}, "net_spin_μB": 1, "structure": "One Be lies 1.20 Å along the normal and 0.11 Å sideways from a site of N, with 3 B at 1.77, 1.82 and 2.02 Å. The sheet bends by 0.8 Å across the cell."}]}, {"charge": -1, "method": "HSE06", "net_spin_μB": 0, "structure": "One Be lies 1.17 Å along the normal from a site of N, with 3 B at 1.82 Å. The sheet bends by 1.0 Å across the cell.", "Bader_charges_e": ["Be +1.54"], "one_electron_levels_in_the_gap_eV": {"HSE06": ["0.04 (×2): filled, 80% on N, 20% on B", "0.20: filled, 72% on N, 21% on B, 7% on Be", "0.55: filled, 85% on N, 15% on B", "3.28 (×2): filled, 56% on B, 28% on Be, 16% on N", "5.11: empty, 53% on B, 34% on Be, 13% on N"], "r²SCAN+rVV10 with spin–orbit coupling": ["0.05 (×2): filled", "0.49 (×2): filled", "1.96 (×2): filled", "3.27 (×2): filled", "5.12 (×2): empty", "5.19 (×2): empty"]}, "charge_correction_eV": 0.92, "nearest_atoms": ["Be 0.00 0.00 2.10", "B 0.00 -1.62 1.27", "B -1.40 0.81 1.27", "B 1.40 0.81 1.27", "N -1.29 2.20 0.77", "N 1.26 -2.21 0.76", "N 2.55 0.02 0.77", "N 1.29 2.20 0.77", "N -2.55 0.02 0.77", "N -1.26 -2.21 0.76", "B 2.48 -1.43 0.69", "B 0.00 2.87 0.69", "B -2.48 -1.43 0.69"], "next_states_found": [{"higher_by_eV": {"HSE06": 0.07}, "net_spin_μB": 0, "structure": "One Be lies 1.23 Å along the normal and 0.09 Å sideways from a site of N, with 3 B at 1.77 (×2) and 1.99 Å. The sheet bends by 0.9 Å across the cell."}, {"higher_by_eV": {"HSE06": 0.07}, "net_spin_μB": 0, "structure": "One Be lies 1.42 Å along the normal from a site of N, with 3 B at 1.81 and 1.94 (×2) Å. Of the host's atoms, these have drawn together: B–B from 2.50 to 1.91 Å. The sheet bends by 0.8 Å across the cell."}]}], "the_same_neutral_atoms_as_another_defect": {"lower_by_eV": {"HSE06": 0.94, "r²SCAN+rVV10": 1.04}, "method": "HSE06", "net_spin_μB": 1, "structure": "One B lies 0.87 Å along the normal and 0.32 Å sideways from a site of N, with 2 B at 1.62 Å and 1 Be at 2.12 Å. One Be lies 0.14 Å along the normal from a site of B, with 2 N at 1.52 Å and 1 B at 2.12 Å. Those two sites are 1.44 Å apart. The sheet bends by 0.8 Å across the cell."}, "run_times": ["r²SCAN+rVV10 single point in our DFT code (50 atoms): 9 s on 4 vCPUs (AMD EPYC).", "r²SCAN+rVV10 rough relaxations of the search, up to eight in turn, in our DFT code, 14 runs (50 atoms): 44 to 3,931 s each on 4 vCPUs (AMD EPYC 9755).", "relaxations with a learned potential, and not DFT (50 atoms): 3 s on one shared H100.", "r²SCAN+rVV10 single point in our DFT code, 5 runs (162 atoms): 28 to 153 s each on 16 vCPUs (AMD EPYC, AMD EPYC 9755).", "r²SCAN+rVV10 relaxation in our DFT code, 13 runs (162 atoms): 143 to 2,687 s each on 16 vCPUs (AMD EPYC 9755, Intel Xeon 6975P-C).", "HSE06 single point in our DFT code (162 atoms): 16 s on one H200.", "HSE06 relaxation in our DFT code, 14 runs (162 atoms): 15 to 263 s each on one H100.", "r²SCAN+rVV10 search for a lower electronic state in our DFT code, 5 runs (162 atoms): 247 to 490 s each on 16 vCPUs (AMD EPYC 9755).", "HSE06 search for a lower electronic state in our DFT code, 7 runs (162 atoms): 27 to 149 s each on one H100.", "screened hybrid single point in our DFT code (162 atoms): 33 s on one H200.", "screened hybrid single point with a search for a lower electronic state in our DFT code, 4 runs (162 atoms): 39 to 380 s each on one H100.", "rev-vdW-DF2 single point in our DFT code (162 atoms): 27 s on 16 vCPUs (AMD EPYC).", "rev-vdW-DF2 relaxation with a search for a lower electronic state in our DFT code, 4 runs (162 atoms): 263 to 1,156 s each on 16 vCPUs (AMD EPYC 9755, Intel Xeon 6975P-C).", "r²SCAN+rVV10 spin–orbit single point in our DFT code (162 atoms): 14 s on one H200.", "r²SCAN+rVV10 spin–orbit single point with a search for a lower electronic state in our DFT code, 3 runs (162 atoms): 12 to 22 s each on one H100."]}